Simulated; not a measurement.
{"formula": "Rb4TlO3", "space_group": "Cc", "property": "relaxed structure and formation energy", "method": {"name": "r²SCAN+rVV10", "program": "dft", "known_error": "On compounds with a large volume per atom in our tests, it missed measured formation enthalpies by 0.06 eV per atom and volumes by 1.7% on average. Its competing phases and elements may have used any of our builds. Put on one zero, their energies agreed within 0.13 meV per atom in nine of ten, but about one magnetic run in fifty ended in another state."}, "notes": ["A learned potential took the relaxation's first steps, and DFT finished it. No distortion of lower symmetry was looked for, except any that an order of spins or orbitals brings, so the crystal may be unstable against one.", "The values with spin–orbit coupling rest on a further run, with no atom moved and the spins started along c. All the others leave it out.", "The hull is built from a list of measured and predicted phases of these elements, in the same method. Most of those were relaxed by a learned potential and then loosely by DFT, which in a few left the potential's cell as it was.", "Without spin–orbit coupling, which lowers free atoms of Tl, Pb, Bi and Po, the cohesive energy is too high.", "A label such as Rb1 counts that element's sites, in the structure's order.", "The formation energy is relative to bcc Rb, hcp Tl and O₂ molecules.", "Our list of phases has no other structure of this formula, so none was compared.", "r²SCAN+rVV10 can choose the wrong magnetic order, or give one to a crystal that really has none."], "caution": "Some of these results are doubtful; see the notes after them.", "values": {"formation_energy_eV_per_atom": -1.127, "energy_above_hull_meV_per_atom": 84, "cohesive_energy_eV_per_atom": 2.9, "band_gap_eV": 0.63, "gap_is_direct": false, "least_direct_gap_eV": 0.85, "density_g_per_cm3": 4.94, "volume_Å3_per_atom": 24.98, "magnetic_order": "antiferromagnetic", "kind_of_order_is_decided_in_this_method": true, "net_moment_μB_per_formula_unit": 0.0, "formation_energy_with_spin_orbit_eV_per_atom": -1.122, "band_gap_with_spin_orbit_eV": 0.61, "dimensions_of_bonding": 3, "is_polar": true, "nearest_neighbours_Å": {"Tl–O": 2.22, "Rb–O": 2.66}, "neighbours": {"Rb1": "3 O (1 at 2.66, 1 at 2.68 and 1 at 2.73 Å) [RbO₃, with angles of 108, 123 and 124°]", "Rb2 and Rb4": "4 O at 2.72 to 3.02 Å [RbO₄, with angles of 75 to 136°]", "Rb3": "4 O at 2.84 to 3.02 Å [RbO₄, with angles of 83 to 135°]", "Tl": "3 O (2 at 2.22 and 1 at 2.23 Å) [TlO₃ trigonal pyramid]", "O1, O2 and O3": "1 Tl at 2.22 to 2.23 Å and 5 Rb at 2.66 to 3.02 Å"}, "shortest_distances_of_other_pairs_Å": {"Rb–Rb": 3.43, "Rb–Tl": 3.56}, "lowest_mixture_of_other_formulas": [{"formula": "Rb5TlO4", "space_group": "Pbca", "share_of_atoms": 0.625, "formation_energy_eV_per_atom": -1.252, "structure_is_by_analogy": true}, {"formula": "Rb3TlO2", "space_group": "Pmmn", "share_of_atoms": 0.375, "formation_energy_eV_per_atom": -1.14, "structure_is_from": "Alexandria"}], "energy_above_that_mixture_meV_per_atom": 84}, "structure": {"cell": {"a": 12.581, "b": 6.815, "c": 10.236, "beta": 114.39}, "sites": [["Rb", "4a", 0, 0.1474, 0], ["Rb", "4a", 0.0808, 0.3268, 0.6897], ["Rb", "4a", 0.196, 0.2075, 0.3985], ["Rb", "4a", 0.2718, 0.3476, 0.0931], ["Tl", "4a", 0.377, 0.1778, 0.7722], ["O", "4a", 0.031, 0.4892, 0.4207], ["O", "4a", 0.2136, 0.0058, 0.6696], ["O", "4a", 0.3114, 0.433, 0.8536]], "relaxed_in": "r²SCAN+rVV10", "before_relaxation": {"source": "a calculated one from the Alexandria database", "space_group": "Cc", "cell": {"a": 13.114, "b": 7.01, "c": 10.445, "beta": 114.78}, "sites": [["Rb", "4a", 0, 0.1543, 0], ["Rb", "4a", 0.0921, 0.3322, 0.6886], ["Rb", "4a", 0.1929, 0.2073, 0.3988], ["Rb", "4a", 0.2807, 0.3395, 0.0953], ["Tl", "4a", 0.3754, 0.169, 0.7732], ["O", "4a", 0.0327, 0.4905, 0.4127], ["O", "4a", 0.2123, 0.0004, 0.6704], ["O", "4a", 0.3193, 0.4321, 0.8535]]}}, "notes_on_the_results": {"notes": ["The relaxed crystal is itself among the listed phases, one from Alexandria.", "The band gap is indirect, from a point near k = (1, 0.33, −0.33) to the zone-boundary point k = (0, 0, 0.5). The least direct gap lies at the zone-boundary point k = (0, 0, 0.5). Here k is in the reciprocal axes of the conventional cell.", "Where a spin is spread over several atoms, as here, the gap in r²SCAN+rVV10 was typically about half of HSE06's in our tests.", "By the formula's charges, its Tl has a partly filled s shell, so in the real crystal those ions may split into two valences, and have no moments. In our tests the lowest forms of BaBiO₃, SrBiO₃ and BiO₂ had two Bi sites and no moments."]}, "run_times": {"relaxation_and_ground_state": ["The learned potential PET-MAD, first guess at the structure, which DFT may not use (16 atoms): 22 s on 4 vCPUs (AMD EPYC).", "r²SCAN+rVV10 single point, 13 runs: from 16 s (16 atoms, 100 k-points, light settings) to 63 s (16 atoms, 240 k-points, spin-polarised) on 16 vCPUs (Intel Xeon), summing to 8.2 min.", "r²SCAN+rVV10 relaxation (16 atoms, 108 k-points, spin-polarised, 6 steps): 54 s on 16 vCPUs (Intel Xeon).", "r²SCAN+rVV10 single point with band energies, 4 runs (16 atoms, spin-polarised): from 28 s (30 k-points, bands at 14 k-points) to 1.7 min (108 k-points, bands at 197 k-points) on 16 vCPUs (Intel Xeon), summing to 4.1 min.", "r²SCAN+rVV10+SOC single point with band energies (16 atoms, 30 k-points, bands at 14 k-points): 56 s on 16 vCPUs (Intel Xeon).", "Together these used 3.8 vCPU-hours."]}}